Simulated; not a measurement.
{"formula": "LaIrSi2", "space_group": "R-3m", "property": "plasma frequency and Fermi velocity", "method": {"name": "r²SCAN", "program": "The DFT code and BoltzTraP2 26.3.1", "known_error": "In our tests on 28 metals, its plasma frequencies missed the measured ones by 13% in the median and were mostly too high, most of all in the magnets Fe and FeSn, at 1.7 and 2.6 times the measured."}, "notes": ["BoltzTraP2 interpolated the bands from 1887 irreducible k-points. The sums over the Fermi surface are at 300 K, without spin–orbit coupling. The plasma frequency is Drude's, unscreened. All electrons are taken to have one mean free path λ, which isn't calculated. Correlations that make electrons heavier are left out."], "structure": {"cell": {"a": 4.104, "c": 15.947}, "sites": [["La", "3a", 0, 0, 0], ["Ir", "3b", 0, 0, 0.5], ["Si", "6c", 0, 0, 0.2069]], "relaxed_in": "r²SCAN", "starting_structure": "a calculated one from the Alexandria database"}, "values": {"plasma_frequency_eV": 3.46, "rms_fermi_velocity_1e5_m_per_s": 5.03, "resistivity_times_mean_free_path_1e-16_ohm_m2": 21.5, "lowest_plasma_frequency_eV": 2.79, "highest_plasma_frequency_eV": 3.75, "resistivity_times_mean_free_path_along_best_axis_1e-16_ohm_m2": 18.8, "resistivity_times_mean_free_path_along_worst_axis_1e-16_ohm_m2": 30.2}, "ground_state": {"method": "r²SCAN", "program": "dft", "energy_above_hull_meV_per_atom": 28, "magnetic_order": "none"}, "notes_on_the_results": {"notes": ["The plasma frequency is 3.75 eV in the ab plane and 2.79 along c, with a root mean square of 3.46. On their own k-mesh, these sums have 0.35 states per eV and atom at the Fermi level.", "The resistivity times λ is 18.8 × 10⁻¹⁶ Ω m² in the ab plane and 30.2 along c, with a harmonic mean of 21.5.", "The remaining notes are on the crystal's structure and ground state.", "The crystal lies 28 meV per atom above another structure of this formula, one built by analogy with a form of CeIrSi₂, in space group Cmcm."]}, "run_times": {"this_property": ["r²SCAN single point with band energies, 5 runs (4 atoms, 675 k-points): from 8 s (bands at 133 k-points) to 15 s (bands at 320 k-points) on 4 vCPUs (AMD EPYC), summing to 59 s.", "r²SCAN single point with band energies, 2 runs (4 atoms, 675 k-points): 8 s (bands at 786 k-points) and 11 s (bands at 1,887 k-points) on 16 vCPUs (AMD EPYC).", "BoltzTraP2, band interpolation and Boltzmann transport, 4 runs (4 atoms, 4 bands): from 5 s (133 irreducible k-points) to 24 s (1,887 irreducible k-points) on 4 vCPUs (AMD EPYC), summing to 42 s.", "Together these used 12 vCPU-minutes."]}}